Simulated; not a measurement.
{"formula": "BaTiS3", "space_group": "Cmc2_1", "property": "band gap under pressure", "method": {"name": "r²SCAN, from cells of slightly less and more volume with the shape and atoms relaxed, at 0 K", "program": "dft", "known_error": "In our tests of r²SCAN on nine mostly stiff crystals without moments, the gap's dE/d ln V was on average 1.0 eV from the measured one and its dE/dP 7 meV per GPa, though a soft crystal's error per GPa can be many times that."}, "caution": "Some of these results are doubtful; see the notes after them.", "structure": {"cell": {"a": 6.798, "b": 11.794, "c": 5.836}, "sites": [["Ba", "4a", 0, 0.1655, 0], ["Ti", "4a", 0, 0.4772, 0.2654], ["S", "4a", 0, 0.328, 0.5052], ["S", "8b", 0.2444, 0.4211, 0.9911]], "relaxed_in": "r²SCAN", "starting_structure": "a calculated one from the Open Quantum Materials Database"}, "values": {"gap_slope_with_pressure_meV_per_GPa": -137, "gap_slope_with_log_volume_eV": 6.07, "least_direct_gap_slope_with_log_volume_eV": 6.07, "hydrostatic_bulk_modulus_GPa": 44.3}, "measured": ["Measured on BaTiS3 (P63/mmc): bulk modulus 55.4 GPa (powder, synchrotron XRD in a diamond anvil cell)."], "ground_state": {"method": "r²SCAN", "program": "dft", "energy_above_hull_meV_per_atom": 0, "band_gap_eV": 0.23, "magnetic_order": "none"}, "notes_on_the_results": {"notes": ["With 1% less and more volume (steps of 0.01 in ln V), and the shape and atoms relaxed, the pressure changes by +0.45 and −0.43 GPa, which is a bulk modulus of 44.3 GPa. Each 1% of volume changes a by 0.33%, b by 0.36% and c by 0.31%.", "The r²SCAN gap changes by −62 meV when squeezed and by +60 meV when stretched, so dE/d ln V is 6.07 eV and dE/dP is −137.2 meV per GPa.", "The gap stays direct, so the least direct gap has nearly the same slope.", "In this method a strain lowers the structure's energy, so it is mechanically unstable, and these results are for it with its symmetry kept.", "The remaining notes are on the crystal's structure and ground state.", "In r²SCAN, a gap as narrow as this crystal's is often half the real one, or less."]}, "run_times": {"this_property": ["r²SCAN relaxation in a fixed cell, 8 runs (10 atoms, 200 k-points): from 6 s (1 step) to 25 s (5 steps) on 16 vCPUs (AMD EPYC), summing to 1.8 min.", "r²SCAN single point with band energies, 3 runs (10 atoms, 96 k-points, bands at 114 k-points): 8 to 9 s each on 16 vCPUs (AMD EPYC), summing to 25 s.", "Together these used 35 vCPU-minutes."]}}